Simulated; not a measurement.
{"formula": "MgZrN2", "space_group": "R-3m", "property": "point defect", "of": {"defect": "Zr vacancy"}, "method": {"name": "r²SCAN supercell at one k-point, searched from several starting structures in PBEsol, corrected for its size, and set against HSE06's band edges", "program": "VASP 6.6.1, with our DFT code for the band edges and the permittivity, and pydefect 0.10.1 for the correction"}, "notes": ["Charges from +2 to −4 were calculated, in a supercell of 60 atoms whose images lie 9.6 Å apart. There, at one mean-value k-point, away from Γ, VASP relaxed 29 defect structures with PBEsol, and then, with r²SCAN, the best at each charge that the defect held. A relaxation stops, often at its first step in the second functional, once it is predicted to gain under 4 meV more in the first or 8 meV in the second, and that gain is counted. One that runs out of steps may have up to 50 meV left. The size correction (after Kumagai and Oba) uses a static permittivity of 24 to 62 by axis.", "At a charge of −2 or above, the vacancy's holes can bond the anions around it in many ways. So further starting structures brought those anions together, or moved one towards the empty site. The most promising new structures, if any, were also relaxed in r²SCAN, and count where it finds them clearly lower. A still lower one isn't ruled out.", "N₂ is taken as no richer than at 1000 K and 1 bar, and all else is at 0 K.", "The remaining notes are on the crystal's structure and ground state.", "The gap in r²SCAN is typically 20 to 30% too narrow, by our tests."], "caution": "Some of these results are doubtful; see the notes after them.", "structure": {"cell": {"a": 3.214, "c": 15.383}, "sites": [["Mg", "3a", 0, 0, 0], ["Zr", "3b", 0, 0, 0.5], ["N", "6c", 0, 0, 0.2461]], "relaxed_in": "r²SCAN", "starting_structure": "a calculated one from the Alexandria database"}, "values": {"host_band_gap_eV": 2.04, "stable_charges": null, "transition_levels": [{"charges": "-2/-4", "above_valence_band_eV": null, "below_conduction_band_eV": null}], "formation_energy_with_fermi_level_at_valence_band_top_eV": {"+2": 4.82, "-2": null, "-4": 10.51}, "formation_energy_with_fermi_level_in_mid_gap_eV": 6.43, "growth_for_these_energies": {"favours_the_defect": "most", "chemical_potentials_from_elements_at_0_K_eV": {"Zr": -3.48}, "in_equilibrium_with": ["N₂ gas at 1000 K and 1 bar", "solid Mg₃N₂ from the Materials Project"]}, "opposite_growth": {"chemical_potentials_from_elements_at_0_K_eV": {"Zr": -1.72}, "in_equilibrium_with": ["elemental Mg", "solid MgZr₃N₄ from our own calculations"], "adds_to_formation_energy_eV": 1.77}}, "ground_state": {"method": "r²SCAN", "program": "our DFT code", "energy_above_hull_meV_per_atom": 11, "magnetic_order": "none"}, "notes_on_the_results": {"notes": ["Aligned by the mean electrostatic potential, HSE06's valence-band top lies 0.51 eV below r²SCAN's, and its conduction-band bottom 0.08 eV above r²SCAN's, whose gap is 1.45 eV with the supercell's settings. Unless it is said below, a deep level stays put while those edges move, so its depth changes by that edge's shift.", "The level (−2/−4) isn't given: a further hole may well be held like the one before it, but this method can't show how deeply.", "At a charge of −4, its 6 nearest N (at first 2.22 Å away) move about 0.15 Å outwards. At a charge of +2, one N atom nearby moves 1.9 Å, and then has 2 N at 1.33 Å.", "The following capture's numbers are only for information, and aren't settled, since one of its two states is never stable. At a charge of −3 the defect can capture an electron from the conduction-band bottom, which frees 1.56 eV. The atoms then move, by 1.3 amu^½ Å in mass-weighted distance, and give 0.58 eV to phonons, so the emission peaks at 0.98 eV. Of that relaxation, 0.29 eV is the correction for the cell's size, mostly for the ions' polarisation beyond it. The motion and its forces are only those within the cell. By the forces that set off that motion, the phonons' mean energy is 54 meV, and so the Huang–Rhys factor is 11. That makes the band 0.42 eV wide at half its height in the cold, and 0.47 eV at 300 K. The two states' parabolas cross 0.42 eV up, which is the classical barrier to capture without light. Any error in HSE06's gap passes into these energies. This capture is at the level (−3/−4), 0.48 eV above the valence-band top and 1.56 eV below the conduction-band bottom. That isn't among the levels above, since the state at a charge of −3 misses being stable by 0.47 eV where it comes nearest. In that state the hole traps itself. 44% of its orbital is on one N, with 8% on another N nearby. The first N's 2 bonds to Zr, of 2.11 to 2.15 Å, lengthen by 0.10 Å, and its 3 bonds to Mg, of 2.14 to 2.25 Å, change by between −0.01 and +0.09 Å.", "These further numbers aren't settled. By r²SCAN's own states, at +2, +1, 0, −1, −2 and −4, without the trapped one, (+2/−4) lies 0.95 eV above the valence-band top.", "With the Fermi level at the conduction-band bottom, Mg on Zr's site and a distant vacancy of Mg together cost 0.8 eV less, so there this vacancy may turn into such a pair. Whether a charge more positive than −2 is stable isn't known, since that turns on an energy that this method can't give.", "These numbers aren't settled, and are only for information. The charges that came out stable are +2 and −4. With the Fermi level at the valence-band top, the formation energy came out at 6.27 eV at a charge of +1, 8.03 eV at 0, 9.48 eV at −1 and 9.99 eV or less at −2. A bound isn't a run's energy, but that of the next charge with a weakly bound carrier added. Counted from the valence-band top, the runs put the level (+2/−4) at 0.95 eV.", "With the Fermi level at the valence-band top, the formation energy is 10.03 eV at a charge of −3. By these runs that charge is never stable.", "The size correction reaches 2.5 eV, so the energy at a charge of −4 is less sure. Only the nearest neighbours are listed, so longer bonds may be left out.", "The remaining notes are on the crystal's structure and ground state.", "The crystal lies 11 meV per atom above another structure of this formula, one from the Materials Project in space group I4_1/amd."], "on_the_method": {"known_error": "This sort of defect wasn't checked systematically, but donors' levels deeper than 0.1 eV were 0.4 eV from measured ones on average, and anion vacancies' 0.6 eV; formation energies were 0.5 eV off for Schottky and Frenkel pairs, nearly all in halides, and a like calculation of neutral oxygen vacancies was 0.8 eV off."}}, "run_times": {"this_property": ["Our DFT code, r²SCAN single point (4 atoms, 196 k-points): 5 s on 4 vCPUs (AMD EPYC).", "Our DFT code, HSE06 single point with band energies (4 atoms, 432 k-points, bands at 2 k-points): 21 s on 16 vCPUs (AMD EPYC).", "Our DFT code, r²SCAN single point with band energies (4 atoms, 500 k-points, bands at 4 k-points): 5 s on 4 vCPUs (AMD EPYC).", "Our DFT code, r²SCAN DFPT Γ-point phonons, permittivity and Born charges with their ground state (4 atoms, 338 k-points, further k-points of its own for the field's response): 26 s on 4 vCPUs (AMD EPYC).", "pydefect, finite-size charge corrections, 30 runs: 2 to 4 s each on 4 vCPUs (AMD EPYC), summing to 78 s.", "Its runs, timed or not, include those on the perfect crystal, and any on an element, but not those behind its hull of competing phases."]}}